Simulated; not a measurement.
{"formula": "Ti2Pd2GaSb", "space_group": "I-42d", "property": "spin–orbit splittings at the band edges", "method": {"name": "r²SCAN with spin–orbit coupling", "program": "dft", "known_error": "In our tests on 11 semiconductors with no atom heavier than tellurium, r²SCAN's split-off energies were typically 5% under the measured ones (in Carrier and Wei, arXiv:cond-mat/0403409), while its gaps are usually too narrow, and its spin splittings have had only one test against measurement (Sakano et al., arXiv:1205.3005)."}, "notes": ["The bands, and so the gap, were made self-consistent with spin–orbit coupling, with no atom moved.", "The remaining notes are on the crystal's structure and ground state.", "In an intermetallic compound, boride, carbide or silicide of a transition metal, the gap in r²SCAN can be too wide as well as too narrow."], "values": {"r²SCAN_gap_without_the_coupling_eV": 0.63, "r²SCAN_gap_with_the_coupling_eV": 0.6, "valence_top_at": "Γ", "conduction_bottom_at": "Γ", "valence_split_off_energy_eV": 0.1, "valence_spin_splitting_meV": 0, "conduction_spin_splitting_meV": 6, "conduction_spin_splitting_coefficient_α_eV_Å": 0.14}, "structure": {"cell": {"a": 6.068, "c": 12.092}, "sites": [["Ti", "8c", 0, 0, 0.2438], ["Pd", "8d", 0.242, 0.25, 0.125], ["Ga", "4a", 0, 0, 0], ["Sb", "4b", 0, 0, 0.5]], "relaxed_in": "r²SCAN", "starting_structure": "a calculated one from the Open Quantum Materials Database"}, "ground_state": {"method": "r²SCAN", "program": "dft", "energy_above_hull_meV_per_atom": 8, "magnetic_order": "none"}, "notes_on_the_results": {"notes": ["Without the coupling, the valence edge at Γ has three levels within 1.0 meV. With it, the second pair of levels there lies under 1 meV lower than the first, and the third 101 meV lower. That fits one threefold level which the crystal field has split, with a split-off energy of 100 meV, though the levels' orbitals weren't examined.", "Without the coupling, the conduction edge isn't a threefold level that lies clear of the other bands, so it gets no split-off energy.", "Spins at the valence edge: the band's two branches lie within 1 meV of each other. At Γ the level is fourfold, or nearly, so no one linear coefficient describes it.", "Spins at the conduction edge: the band's two branches lie 6.2 meV apart. The edge lies 0.024 Å⁻¹ from Γ, where time reversal makes them meet, and under 1 meV lower than the band there. Near Γ they part by 2αk, with a linear coefficient α of 0.14 eV Å across [0 0 1] and next to nothing along it. The spins turn the opposite way to k as k goes round the point, in Dresselhaus's pattern. Their component along any one axis makes up at most 50% of their squared length, with each direction of k weighted by its splitting squared. Rashba's pattern makes up 0% of the spins' squared length, with the same weights."]}, "run_times": {"this_property": ["r²SCAN+SOC single point with band energies (12 atoms, 75 k-points, with a search for the band edges over many further k-points): 38 s on 16 vCPUs (AMD EPYC)."]}}